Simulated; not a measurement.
{"formula": "Ba2Pt3AuGa4", "space_group": "P-4m2", "property": "plasma frequency and Fermi velocity", "method": {"name": "r²SCAN", "program": "The DFT code and BoltzTraP2 26.3.1", "known_error": "In our tests on 28 metals, its plasma frequencies missed the measured ones by 13% in the median and were mostly too high, most of all in the magnets Fe and FeSn, at 1.7 and 2.6 times the measured."}, "notes": ["BoltzTraP2 interpolated the bands from 600 irreducible k-points. The sums over the Fermi surface are at 300 K, without spin–orbit coupling. The plasma frequency is Drude's, unscreened. All electrons are taken to have one mean free path λ, which isn't calculated. Correlations that make electrons heavier are left out."], "structure": {"cell": {"a": 4.572, "c": 10.266}, "sites": [["Ba", "2g", 0, 0.5, 0.249], ["Pt", "1a", 0, 0, 0], ["Pt", "2g", 0, 0.5, 0.6214], ["Au", "1b", 0.5, 0.5, 0], ["Ga", "1c", 0.5, 0.5, 0.5], ["Ga", "1d", 0, 0, 0.5], ["Ga", "2g", 0, 0.5, 0.8769]], "relaxed_in": "r²SCAN", "starting_structure": "a calculated one from the Alexandria database"}, "values": {"plasma_frequency_eV": 4.19, "rms_fermi_velocity_1e5_m_per_s": 5.19, "resistivity_times_mean_free_path_1e-16_ohm_m2": 15.4, "lowest_plasma_frequency_eV": 2.58, "highest_plasma_frequency_eV": 4.79, "resistivity_times_mean_free_path_along_best_axis_1e-16_ohm_m2": 11.6, "resistivity_times_mean_free_path_along_worst_axis_1e-16_ohm_m2": 43.1}, "ground_state": {"method": "r²SCAN", "program": "dft", "energy_above_hull_meV_per_atom": 42, "magnetic_order": "none"}, "notes_on_the_results": {"notes": ["The plasma frequency is 4.79 eV in the ab plane and 2.58 along c, with a root mean square of 4.19. On their own k-mesh, these sums have 0.53 states per eV and atom at the Fermi level.", "The resistivity times λ is 11.6 × 10⁻¹⁶ Ω m² in the ab plane and 43.1 along c, with a harmonic mean of 15.4."]}, "run_times": {"this_property": ["r²SCAN single point with band energies (10 atoms, 196 k-points, bands at 50 k-points): 35 s on 4 vCPUs (AMD EPYC).", "r²SCAN single point with band energies, 6 runs (10 atoms, 196 k-points): from 20 s (bands at 105 k-points) to 38 s (bands at 320 k-points) on 16 vCPUs (AMD EPYC), summing to 2.8 min.", "BoltzTraP2, band interpolation and Boltzmann transport, 4 runs (10 atoms): from 4 s (9 bands, 105 irreducible k-points) to 6 s (9 bands, 600 irreducible k-points) on 4 vCPUs (AMD EPYC), summing to 19 s.", "Together these used 49 vCPU-minutes."]}}